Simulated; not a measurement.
{"formula": "VFeRuGe", "space_group": "F-43m", "property": "optical response and colour of a metal", "method": {"name": "r²SCAN", "program": "dft", "known_error": "In our tests on 21 metals, its reflectance near 633 nm missed the measured one by 4 percentage points in the median, but by 19 to 28 in copper, TiN and AuAl₂, and in an earlier test by 38 in VN."}, "notes": ["The spectrum is that of independent particles, without local fields or spin–orbit coupling. The free electrons' damping isn't calculated, but taken as 0.1 eV. The transitions between bands are smeared by 0.1 eV, and their lifetimes, which would smooth peaks and dips, are left out.", "A reflectance is a flat surface's at normal incidence, and the colour is that of its mirror reflection in daylight. They and ε are means over polarisations. The film is free-standing and has that mean ε, and the sunlight is AM1.5G. The sphere is far smaller than the wavelength, and a value for a range is a mean over photon energy.", "These are the figures of the magnetic order that is given, and can change much with that order. The plasma energy and colour can be far off if the moments are false. Its magnetic order, with its orbitals, has less symmetry than the structure, and so adds to any difference between polarisations. Domains, or warmth, would average that part out.", "The lowest plasmon is taken as the first energy at which ε₁ rises through zero with an ε₂ under 2, or under 5 if that zero is sharp. The strongest peak of energy loss can lie far higher. Over 8 eV ε₁ often grazes zero, so the plasmon can be many eV wide, and another zero could have counted. Its energy hasn't been tested against measurement.", "The remaining notes are on the crystal's structure and ground state.", "r²SCAN puts the magnetic metals Cr, Fe and Co too low in energy beside many of their compounds, so one that has been made can seem unstable, most of all where that element is among its competing phases.", "r²SCAN can give a metal moments that are too large, or that the real one lacks, and can choose the wrong order."], "caution": "The crystal's structure or ground state is in some doubt; see the notes after the results.", "values": {"unscreened_plasma_energy_of_free_electrons_eV": 2.46, "lowest_plasmon_eV": 21.02, "interband_onset_eV": null, "reflectance_percent": {"450 nm": 55, "550 nm": 53, "633 nm": 56, "650 nm": 57}, "permittivity_at_633_nm": {"ε1": 7.1, "ε2": 28}, "interband_ε2": {"0.5 eV": 49, "0.75 eV": 41, "1 eV": 44, "1.25 eV": 35, "1.5 eV": 29, "2 eV": 27, "3 eV": 22, "5 eV": 11}, "colour_CIELAB": {"L*": 79, "a*": 2, "b*": -1, "C*": 2}, "sunlight_absorbed_by_an_opaque_piece_percent": 43, "daylight_through_a_10_nm_film_percent": 17, "width_of_hyperbolic_range_eV": null, "absorption_of_a_small_sphere_in_water_um2_per_um3": {"400 to 700 nm": 9.3, "700 to 1350 nm": 3.5}, "mean_interband_ε2_from_800_to_2500_nm": 40}, "structure": {"cell": {"a": 5.903}, "sites": [["V", "4a", 0, 0, 0], ["Fe", "4c", 0.25, 0.25, 0.25], ["Ru", "4d", 0.75, 0.75, 0.75], ["Ge", "4b", 0.5, 0.5, 0.5]], "relaxed_in": "r²SCAN", "starting_structure": "a calculated one from the Open Quantum Materials Database"}, "ground_state": {"method": "r²SCAN", "program": "dft", "energy_above_hull_meV_per_atom": 70, "magnetic_order": "antiferromagnetic"}, "notes_on_the_results": {"notes": ["The mean ε₁ first rises through zero at 0.27 eV, but with an ε₂ of 73 that is too damped to count as a plasmon. The lowest zero that is sharp, or has little loss, is the plasmon at 21.02 eV.", "The mean ε₂ of the transitions between bands is already over 1 at 0.3 eV, the lowest energy that is looked at, so no onset is given. A clear window, in which it stays under 1 just above the plasmon, is looked for only where the plasmon lies under 5 eV.", "The absorption of a small sphere of it in water has no strong, clear peak between 0.5 and 5 eV, but rises to 48 μm² per μm³ by 5 eV. The sphere's plasmon needs ε₁ near −3.5 and a small ε₂.", "From 2.80 eV to 3.18 eV, ε₁ is negative for one polarisation and positive for another. But to count as hyperbolic it has to be larger in size than ε₂ in both, and no such range is 0.05 eV wide. Within that stretch it comes nearest at 2.88 eV, where ε is −1.7 + 25i along c and 2.3 + 24i along b.", "The order of its spins splits polarisations that the structure makes alike, so its contrast between polarisations and any hyperbolic range may owe something to that order, and aren't given as values.", "The remaining notes are on the crystal's structure and ground state.", "In its magnetic order, a distortion strains the crystal by up to 3.0%, which is averaged out in the structure that is given."]}, "run_times": {"this_property": ["r²SCAN single point with independent-particle optics (8 atoms, 864 k-points, 125 bands, k·p interpolation between the k-points, spin-polarised): 4.5 min on 4 vCPUs (AMD EPYC)."]}}